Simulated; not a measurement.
{"formula": "MnAgAuAl", "space_group": "F-43m", "property": "magnetic ground state among collinear orders", "method": {"name": "r²SCAN", "program": "dft", "known_error": "On metals of V to Ni other than oxides and halides in our tests, it told rightly whether a magnet has a net moment or is an antiferromagnet in 82 of 96, made strong magnets' net moments 14% too large on average, and gave moments to 13 of 22 that have no magnetic order. Its competing phases and elements may have used any of our builds. Put on one zero, their energies agreed within 0.13 meV per atom in nine of ten, but about one magnetic run in fifty ended in another state."}, "notes": ["The moments are spins alone, and a site's is that within a sphere whose radius is about 0.4 of its atom's shortest bond.", "The values with spin–orbit coupling rest on a further run, with no atom moved and the spins started along c. All the others leave it out.", "Moments that are too large can reverse the polarisation's sign, as they do in iron.", "In our tests r²SCAN made most magnetic metals' net moments too large, a few by over half. A weak moment can be several times too large, and even a large one may not be real."], "caution": "Some of these results are doubtful; see the notes after them.", "structure": {"cell": {"a": 6.36}, "sites": [["Mn", "4a", 0, 0, 0], ["Ag", "4c", 0.25, 0.25, 0.25], ["Au", "4d", 0.75, 0.75, 0.75], ["Al", "4b", 0.5, 0.5, 0.5]], "relaxed_in": "r²SCAN", "starting_structure": "a calculated one from the Alexandria database"}, "values": {"magnetic_order": "ferromagnetic", "kind_of_order_is_decided_in_this_method": true, "net_moment_μB_per_formula_unit": 4.13, "magnetisation_T": 0.75, "site_moments_μB": {"Mn": 4.11, "Au": 0.04, "Al": -0.07}, "spin_polarisation_at_fermi_level_percent": -30, "with_spin_orbit": {"sizes_of_spin_moments_μB": {"Mn": 4.1}, "net_spin_moment_μB_per_formula_unit": 4.12}, "without_it_on_the_same_k_points": {"sizes_of_spin_moments_μB": {"Mn": 4.11}, "net_spin_moment_μB_per_formula_unit": 4.12}, "list_of_orders": [{"order": "parallel spins", "energy_meV_per_magnetic_atom": 0}, {"order": "spins opposed in 1/4 of the Mn–Mn pairs at 4.50 Å and half at 6.36 Å", "energy_meV_per_magnetic_atom": 14.6}, {"order": "spins opposed in 2/3 of the Mn–Mn pairs at 4.50 Å and none at 6.36 Å", "energy_meV_per_magnetic_atom": 59}, {"order": "spins opposed in half of the Mn–Mn pairs at 4.50 Å and all at 6.36 Å", "energy_meV_per_magnetic_atom": 95}]}, "ground_state": {"method": "r²SCAN", "program": "dft", "energy_above_hull_meV_per_atom": 71}, "notes_on_the_results": {"notes": ["By their coarse meshes of k-points, the list's energies can be several meV off.", "The polarisation is averaged over about 0.1 eV, and is negative since it favours the minority spin.", "This is the lowest state found from five collinear starts. The list's distances and energies, per Mn, are from rougher runs with fewer k-points, on the structure relaxed from parallel spins. With the two compared states relaxed and with the full k-points, the best other state lies 10.8 meV per Mn higher. The best other state turns over less often than the simplest orders do, as with two layers up and two down, or unevenly, as with one spin in four. Against parallel spins, the lowest of the simplest lies at +40 meV per Mn with the full k-points. The list leaves out further states, from +110 up."]}}